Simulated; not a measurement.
{"formula": "PrY3S6", "space_group": "P2_1/m", "property": "electronic permittivity and Born charges", "method": {"name": "HSE06 perturbation theory, with the ions held, on the structure from r²SCAN", "program": "our DFT code", "known_error": "In our tests of HSE06 on 19 crystals without moments, the electronic permittivity was typically 2% from the measured one, and at worst 35% too low, but no tested crystal had 4f in the core."}, "notes": ["The indices and the reflectance, at normal incidence, hold well below the gap and above the vibrations, and the polarisability is by Clausius and Mossotti's relation. A single permittivity is a mean over directions, and the single index and the reflectance follow from the mean electronic permittivity. The principal indices are listed lowest first, and the birefringence is their spread.", "Tensors have x along a and y in the plane of a and b, and a Born tensor is that of the atom at its site's listed position, with a row for each direction of the field. An element's sites are numbered in the structure's order.", "The structure's stability wasn't tested in HSE06.", "The remaining notes are on the crystal's structure and ground state.", "Pr is calculated as trivalent, with its 4f electrons held in the core, so their moment and levels are left out. Its PAW file is pslibrary's, regenerated with an added f projector that was set by agreement with VASP.", "The gap in r²SCAN is typically 20 to 30% too narrow, by our tests."], "caution": "Some of these results are doubtful; see the notes after them.", "structure": {"cell": {"a": 11.099, "b": 4.003, "c": 11.377, "beta": 108.72}, "sites": [["Pr", "2e", 0.0493, 0.25, 0.1947], ["Y", "2e", 0.1616, 0.25, 0.5867], ["Y", "2e", 0.441, 0.25, 0.3325], ["Y", "2e", 0.6803, 0.25, 0.0023], ["S", "2e", 0.118, 0.25, 0.963], ["S", "2e", 0.3951, 0.25, 0.5586], ["S", "2e", 0.4774, 0.25, 0.1114], ["S", "2e", 0.7349, 0.25, 0.7723], ["S", "2e", 0.8038, 0.25, 0.2515], ["S", "2e", 0.9181, 0.25, 0.5937]], "relaxed_in": "r²SCAN", "starting_structure": "a calculated one from the Materials Project"}, "values": {"electronic_permittivity": 5.95, "refractive_index": 2.44, "principal_refractive_indices": [2.414, 2.447, 2.455], "birefringence": 0.041, "reflectance_below_the_gap": 0.175, "electronic_polarisability_Å3_per_formula_unit": 35.6, "electronic_permittivity_tensor": [[5.85, 0, -0.07], [0, 5.99, 0], [-0.07, 0, 6.0]], "born_charges_e": [{"site": "Pr", "mean": 3.89, "tensor": [[3.77, 0, -0.18], [0, 4.04, 0], [-0.34, 0, 3.86]]}, {"site": "Y1", "mean": 3.83, "tensor": [[3.8, 0, -0.27], [0, 4.19, 0], [-0.08, 0, 3.49]]}, {"site": "Y2", "mean": 3.86, "tensor": [[3.06, 0, 0.33], [0, 4.07, 0], [0.11, 0, 4.47]]}, {"site": "Y3", "mean": 3.71, "tensor": [[3.89, 0, 0.09], [0, 3.57, 0], [0.37, 0, 3.67]]}, {"site": "S1", "mean": -2.52, "tensor": [[-2.32, 0, -0.31], [0, -2.94, 0], [-0.32, 0, -2.3]]}, {"site": "S2", "mean": -2.63, "tensor": [[-3.12, 0, -0.05], [0, -2.33, 0], [-0.02, 0, -2.45]]}, {"site": "S3", "mean": -2.45, "tensor": [[-2.57, 0, 0.41], [0, -2.27, 0], [0.25, 0, -2.52]]}, {"site": "S4", "mean": -2.59, "tensor": [[-2.74, 0, -0.43], [0, -2.97, 0], [-0.22, 0, -2.05]]}, {"site": "S5", "mean": -2.52, "tensor": [[-1.86, 0, 0.2], [0, -2.49, 0], [0.24, 0, -3.2]]}, {"site": "S6", "mean": -2.58, "tensor": [[-1.9, 0, 0.2], [0, -2.87, 0], [0.02, 0, -2.97]]}]}, "ground_state": {"method": "r²SCAN", "program": "our DFT code", "energy_above_hull_meV_per_atom": 0, "magnetic_order_without_4f_moments": "none"}, "notes_on_the_results": {"notes": ["The field's k-mesh was a little too coarse. So HSE06's response is corrected by two thirds of the change that r²SCAN shows from that mesh to a converged one, since HSE06's electronic permittivity changed by about that share in our tests. Uncorrected, the mean electronic permittivity is 5.88.", "Where the gap without exact exchange is narrow or closed, as it is here, HSE06's electronic permittivity can be far off."]}, "run_times": {"this_property": ["Our DFT code, HSE06 single point (20 atoms, 18 k-points): 3.6 min on 16 vCPUs (AMD EPYC).", "Our DFT code, HSE06 DFPT permittivity and Born charges with their ground state (20 atoms, 18 k-points): 25 min on 32 vCPUs (Intel Xeon).", "Our DFT code, r²SCAN DFPT permittivity and Born charges with their ground state, 2 runs (20 atoms): 2.0 min (18 k-points) and 10 min (48 k-points, 336-point k-mesh for the field's response in a reduced basis) on 16 vCPUs.", "Together these used 18 vCPU-hours."]}}